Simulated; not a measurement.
{"material": "amorphous Si₃₀Ga₂₆Zn₂₅W₁₉ oxide", "nominal_atomic_percent": {"Ga": 9.25, "O": 64.41, "Si": 10.68, "W": 6.76, "Zn": 8.9}, "how_its_cells_were_made": "The learned potential PET-MAD-S 1.6 cooled 6 melts of about 101 atoms (starting temperature 3700 to 4200 K) at 80 to 92 K/ps, with its pressure corrected to DFT's, to 45% of their starting temperature, and then to 300 K in a few ps. VASP, in r²SCAN+rVV10 without spin, then relaxed each glass's atoms and volume at 0 K. Springs kept the hot anions from pairing. So fast a quench leaves more disorder than a real glass has, and the composition may really crystallise or unmix.", "cell": "Number 2 of 6. One cell's values scatter about the glass's.", "atoms_in_the_cell": {"Ga": 8, "O": 64, "Si": 11, "W": 7, "Zn": 9}, "structure": {"method": "A learned potential's quench, last relaxed in r²SCAN+rVV10 by our DFT code.", "cubic_cell_side_angstrom": 11.073, "positions_angstrom": {"Ga": [[6.84, 4.61, 2.74], [1.99, 4.48, 8.38], [10.35, 1.53, 4.7], [10.46, 6.32, 6.41], [1.16, 4.16, 5.69], [4.27, 8.62, 6.82], [8.27, 10.95, 8.5], [0.21, 0.12, 1.59]], "O": [[2.14, 0.32, 7.01], [5.23, 10.97, 5.39], [6.88, 6.87, 7.19], [8.79, 5.04, 6.27], [2.99, 0.96, 4.22], [3.75, 4.73, 7.6], [9.69, 4.35, 1.53], [0.42, 0.95, 3.21], [2.78, 8.37, 0.07], [7.18, 5.35, 1.04], [9.4, 9.69, 7.8], [3.81, 8.45, 8.52], [7.49, 2.94, 0.1], [5.87, 9.35, 7.26], [9.05, 7.43, 5.42], [1.63, 10.12, 1.74], [0.21, 1.47, 0.34], [4.13, 6.88, 6.07], [6.4, 3.89, 8.3], [8.12, 5.26, 3.9], [2.88, 0.37, 10.94], [9.23, 2.91, 4.49], [2.34, 2.53, 2.16], [9.23, 0.85, 9.68], [6.95, 2.8, 2.67], [7.34, 0.5, 7.07], [3.31, 7.14, 3.16], [5.63, 1.26, 9.64], [1.15, 7.24, 5.62], [7.53, 9.59, 5.31], [2.6, 5.1, 4.89], [4.75, 4.83, 10.35], [4.21, 9.86, 2.3], [6.38, 7.31, 4.41], [10.81, 1.3, 6.45], [8.91, 5.73, 10.19], [9.83, 7.1, 7.99], [1.82, 2.94, 7.15], [1.06, 2.77, 4.55], [10.76, 5.12, 4.81], [9.26, 8.71, 3.03], [5.01, 2.57, 0.94], [6.14, 4.88, 5.56], [0.79, 8.78, 8.3], [9.8, 10.29, 1.14], [4.97, 5.02, 2.86], [7.82, 7.86, 1.03], [9.24, 0.11, 4.2], [3.04, 9.05, 5.45], [6.53, 7.13, 10.0], [9.84, 8.53, 10.15], [5.26, 7.13, 1.28], [6.74, 0.58, 0.92], [10.06, 3.28, 10.05], [7.14, 10.14, 9.73], [3.08, 5.45, 1.14], [2.31, 5.97, 9.59], [0.65, 1.5, 8.92], [0.7, 5.17, 7.22], [10.83, 7.48, 1.34], [4.83, 2.48, 6.41], [10.89, 9.45, 5.35], [4.98, 9.95, 10.87], [2.38, 3.65, 10.16]], "Si": [[10.27, 8.58, 8.55], [4.17, 6.26, 2.08], [1.05, 1.49, 7.35], [9.27, 4.44, 4.8], [6.54, 2.15, 1.26], [1.82, 1.8, 3.51], [10.52, 1.69, 9.98], [6.1, 0.04, 10.55], [6.66, 6.83, 0.5], [6.51, 10.47, 6.25], [3.21, 5.04, 10.61]], "W": [[7.39, 6.49, 5.53], [9.26, 9.45, 4.63], [2.75, 6.88, 4.94], [3.23, 9.94, 0.79], [9.55, 8.51, 0.93], [8.86, 4.22, 0.05], [5.28, 4.08, 6.96]], "Zn": [[5.57, 8.73, 9.33], [7.98, 6.6, 8.74], [2.21, 7.9, 9.34], [3.71, 0.99, 6.09], [3.95, 10.27, 4.08], [2.15, 2.07, 0.15], [5.43, 3.09, 9.97], [1.35, 9.62, 6.53], [3.96, 3.47, 2.2]]}}, "density": {"method": "The volume that VASP's r²SCAN+rVV10 gave after the learned potential's quench.", "known_error": "It was 4% from the measured density (root mean square) in 45 oxide glasses and dense films.", "g_per_cm3": 4.61}, "thermal_conductivity": {"method": "Calculated by the harmonic theory of Allen and Feldman, in r²SCAN+rVV10 without spin, by our plane-wave PAW DFT code. That relaxed the cell's atoms again at its volume, to 0.003 eV/Å, and found its force constants by perturbation theory, at 500 eV and Γ. They were interpolated to 4×4×4 wavevectors, with the long-ranged forces of the Born charges. A mode's diffusivity sums its couplings to the others by the heat flux, and we gave that sum's delta function a Gaussian's standard deviation of 1.2 meV, which is four spacings of the lower half of the modes. The modes have Bose–Einstein statistics, and the structure is frozen at every temperature. Anharmonicity, the long free paths of sound waves, any electrons' heat and a film's interfaces are left out.", "known_error": "It usually reads low, and it failed its check on films. For about 55 bulk oxide glasses at room temperature, it gave a median 0.8 of the measured value, and 0.65 to 1.1 for eight in ten. About a quarter of those were measured as diffusivities, which we multiplied by our own heat capacities. For 19 oxide and nitride films the median was 0.8 too, but that range was 0.5 to 1.6, and it predicted the changes between one laboratory's films no better than assuming none. In–Zn and In–Ga–Zn oxides read 0.45 to 0.75, and no oxide of Hf or Zr could be checked. Other temperatures are nearly unchecked, and the cold values can be much lower still, as Si₃N₄'s was at 100 K.", "at_300_k_w_per_m_k": 0.556, "along_x_y_and_z_at_300_k_w_per_m_k": [0.532, 0.535, 0.601], "by_temperature_w_per_m_k": {"100 K": 0.333, "150 K": 0.425, "200 K": 0.484, "250 K": 0.525, "300 K": 0.556, "400 K": 0.598, "500 K": 0.625, "600 K": 0.642}}, "dielectric_response": {"method": "Perturbation theory in r²SCAN+rVV10 by our DFT code, on a shifted 2×2×2 mesh, with the ions' part from the harmonic modes at Γ. One soft mode can dominate that part in a cell.", "known_error": "These weren't themselves checked against measurements. In 356 oxide cells both constants were a median 2% above those of a method in VASP, whose static constant erred by about 25% against measured oxides. That one was 1.6 to 1.8 times too high for five of nine films with much La or Zr, and only 0.4 to 0.6 of the four highest measured constants, those of Nb₂O₅, SrTa₂O₆, LaLuO₃ and a bismuth borate.", "electronic_dielectric_constant": 3.06, "static_dielectric_constant": 8.0, "mean_born_charges_e": {"Ga": 3.0, "O": -1.78, "Si": 3.33, "W": 4.82, "Zn": 2.2}}, "run_times": ["r²SCAN+rVV10 relaxation, perturbation theory with a field and Allen–Feldman sums in our DFT code (99 atoms): 561 s on 16 vCPUs (AMD EPYC)."]}